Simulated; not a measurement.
{"formula": "BaZn2Al2", "space_group": "I4/mmm", "property": "shifts of the vibrations at Γ with pressure", "method": {"name": "harmonic modes at Γ, from force constants by perturbation theory in r²SCAN, in cells with 2% less and more volume, with the shape and atoms relaxed", "program": "The DFT code, with our own scripts for the modes and their slopes", "known_error": "In our only test on a metal, Sb, the slope was nearly twice the measured one, while in 14 insulators without moments, half of 62 measured slopes, all under 10 cm⁻¹ per GPa, were met within 0.4."}, "notes": ["A Grüneisen parameter is −d ln ν/d ln V, and a slope is that times the frequency over the bulk modulus, both at zero pressure and 0 K.", "In our tests, two codes' Grüneisen parameters differed by up to 0.15 for lines above 170 cm⁻¹, and mostly by up to 0.4 for those from 90 to 150, and none under 90 was compared. For a line near 90 cm⁻¹ that pressure softens fast, they were −5.9 and −4.4.", "In our tests on 20 non-magnetic metals in r²SCAN, 1.5 times the k-points along each axis changed the highest line's Grüneisen parameter by 3% or less in 18, and by 10 and 14% in the other two.", "The k-points can move a metal's low modes far: in our tests a denser mesh raised one by half in one metal, and made a large imaginary one real in another."], "caution": "Some of these results are doubtful; see the notes after them.", "values": {"highest_mode_slope_cm-1_per_GPa": 6.2, "highest_mode_gruneisen_parameter": 1.5, "least_gruneisen_parameter_of_modes_from_50_cm-1": 1.3, "modes": [{"frequency_cm-1": 108, "symmetry": "Eg", "allowed_in": "Raman", "gruneisen_parameter": 1.8, "slope_cm-1_per_GPa": 3.5, "kinetic_energy_and_motion": "Zn 81%, Al 19%"}, {"frequency_cm-1": 114, "symmetry": "A2u", "allowed_in": "infrared", "gruneisen_parameter": 1.5, "slope_cm-1_per_GPa": 3.2, "kinetic_energy_and_motion": "Ba 52%, Zn 47%"}, {"frequency_cm-1": 124, "symmetry": "Eu", "allowed_in": "infrared", "gruneisen_parameter": 1.7, "slope_cm-1_per_GPa": 4.0, "kinetic_energy_and_motion": "Ba 57%, Zn 33%"}, {"frequency_cm-1": 135, "symmetry": "A1g", "allowed_in": "Raman", "gruneisen_parameter": 2.9, "slope_cm-1_per_GPa": 7.2, "kinetic_energy_and_motion": "Zn 100%"}, {"frequency_cm-1": 208, "symmetry": "Eu", "allowed_in": "infrared", "gruneisen_parameter": 1.3, "slope_cm-1_per_GPa": 5.0, "kinetic_energy_and_motion": "Al 73%, Zn 27%"}, {"frequency_cm-1": 213, "symmetry": "B1g", "allowed_in": "Raman", "gruneisen_parameter": 1.66, "slope_cm-1_per_GPa": 6.6, "kinetic_energy_and_motion": "Al 100%"}, {"frequency_cm-1": 218, "symmetry": "Eg", "allowed_in": "Raman", "gruneisen_parameter": 2.02, "slope_cm-1_per_GPa": 8.2, "kinetic_energy_and_motion": "Al 81%, Zn 19%"}, {"frequency_cm-1": 220, "symmetry": "A2u", "allowed_in": "infrared", "gruneisen_parameter": 1.5, "slope_cm-1_per_GPa": 6.2, "kinetic_energy_and_motion": "Al 83%"}], "bulk_modulus_GPa": 54, "percent_change_of_axes_for_1_percent_of_volume": {"a": 0.32, "c": 0.35}}, "structure": {"cell": {"a": 4.362, "c": 11.664}, "sites": [["Ba", "2a", 0, 0, 0], ["Zn", "4e", 0, 0, 0.3798], ["Al", "4d", 0, 0.5, 0.25]], "relaxed_in": "r²SCAN", "starting_structure": "a calculated one from the Open Quantum Materials Database"}, "ground_state": {"method": "r²SCAN", "program": "dft", "energy_above_hull_meV_per_atom": 3, "magnetic_order": "none"}, "notes_on_the_results": {"notes": ["If it's really a metal, free electrons largely hide the infrared lines.", "A separate calculation of its harmonic spectrum, by frozen waves, found no imaginary mode at its own wavevectors."]}, "run_times": {"this_property": ["r²SCAN relaxation in a fixed cell, 7 runs (5 atoms, 864 k-points): from 5 s (1 step) to 14 s (3 steps) on 16 vCPUs (Intel Xeon), summing to 58 s.", "r²SCAN DFPT Γ-point phonons with their ground state, 3 runs (5 atoms, 864 k-points): 93 s to 4.6 min each on 16 vCPUs (Intel Xeon), summing to 8.4 min.", "Together these used 2.5 vCPU-hours."]}}